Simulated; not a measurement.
{"formula": "YCo2Ga2", "space_group": "I4/mmm", "property": "relaxed structure and formation energy", "method": {"name": "r²SCAN", "program": "dft", "known_error": "On magnetic metals in our tests, it missed measured formation enthalpies by 0.08 eV per atom and volumes by 2% on average. Its competing phases and elements may have used any of our builds. Put on one zero, their energies agreed within 0.13 meV per atom in nine of ten, but about one magnetic run in fifty ended in another state."}, "notes": ["A learned potential took the relaxation's first steps, and DFT finished it. No distortion of lower symmetry was looked for, except any that an order of spins or orbitals brings, so the crystal may be unstable against one.", "The hull is built from a list of measured and predicted phases of these elements, in the same method. Most of those were relaxed by a learned potential and then loosely by DFT, which in a few left the potential's cell as it was.", "In our tests the cohesive energies of 22 transition metals missed by 0.4 eV per atom on average, and a compound carries its elements' errors in proportion.", "The states at the Fermi level are averaged over about 0.1 eV.", "The formation energy is relative to hcp Y (ferromagnetic in r²SCAN, unlike the real metal; the moments lower that metal by about 40 meV per Y atom), ferromagnetic fcc Co (lower in r²SCAN than its usual form) and α-Ga.", "Our list of phases has no other structure of this formula, so none was compared.", "r²SCAN puts the magnetic metals Cr, Fe and Co too low in energy beside many of their compounds, so one that has been made can seem unstable, most of all where that element is among its competing phases. In our tests, the formation energies of CoSb, Co₂P, Zr₂Co, HfCo₂, FeGe, FeSi and Cr₃Si lay about 0.1 to 0.2 eV per atom above measured ones, but those of Pt's alloys with Cr or Fe (CrPt₃, FePt, FePt₃ and Fe₃Pt) lay about as far below.", "r²SCAN can give a metal moments that are too large, or that the real one lacks, and can choose the wrong order."], "values": {"formation_energy_eV_per_atom": -0.37, "energy_above_hull_meV_per_atom": 94, "cohesive_energy_eV_per_atom": 4.22, "band_gap_eV": 0.0, "states_at_fermi_level_per_eV_per_atom": 0.6, "unenhanced_sommerfeld_coefficient_mJ_per_K2_per_mol_of_atoms": 1.41, "density_g_per_cm3": 7.05, "volume_Å3_per_atom": 16.32, "magnetic_order": "antiferromagnetic", "kind_of_order_is_decided_in_this_method": true, "net_moment_μB_per_formula_unit": 0.0, "dimensions_of_bonding": 3, "is_polar": false, "nearest_neighbours_Å": {"Co–Ga": 2.35, "Y–Co": 3.17}, "neighbours": {"Y": "8 Co at 3.17 Å and 8 Ga at 3.17 Å", "Co": "4 Ga at 2.35 Å, 4 Co at 2.91 Å and 4 Y at 3.17 Å", "Ga": "4 Co at 2.35 Å, 1 Ga at 2.55 Å and 4 Y at 3.17 Å"}, "lowest_mixture_of_other_formulas": [{"formula": "YGa2", "space_group": "P6/mmm", "share_of_atoms": 0.6, "formation_energy_eV_per_atom": -0.773, "structure_is_from": "the Materials Project"}, {"formula": "Co", "share_of_atoms": 0.4}], "energy_above_that_mixture_meV_per_atom": 94}, "structure": {"cell": {"a": 4.11, "c": 9.661}, "sites": [["Y", "2a", 0, 0, 0], ["Co", "4d", 0, 0.5, 0.25], ["Ga", "4e", 0, 0, 0.368]], "relaxed_in": "r²SCAN", "before_relaxation": {"source": "a calculated one from the Open Quantum Materials Database", "space_group": "I4/mmm", "cell": {"a": 4.053, "c": 9.89}, "sites": [["Y", "2a", 0, 0, 0], ["Co", "4d", 0, 0.5, 0.25], ["Ga", "4e", 0, 0, 0.3689]]}}, "notes_on_the_results": {"notes": ["The relaxed crystal is itself among the listed phases, one from OQMD."]}, "run_times": {"relaxation_and_ground_state": ["The learned potential PET-OMat, first guess at the structure, which DFT may not use (5 atoms): 13 s on 4 vCPUs (AMD EPYC).", "r²SCAN single point, 22 runs: from 6 s (5 atoms, 400 k-points, light settings) to 29 s (10 atoms, 216 k-points, spin-polarised, light settings) on 4 vCPUs (AMD EPYC), summing to 5.3 min.", "r²SCAN single point, 3 runs (10 atoms, spin-polarised): from 13 s (256 k-points, light settings) to 23 s (576 k-points) on 16 vCPUs (AMD EPYC), summing to 51 s.", "r²SCAN relaxation, 4 runs (5 atoms, 512 k-points): from 14 s (6 steps) to 33 s (spin-polarised, 6 steps) on 4 vCPUs (AMD EPYC), summing to 92 s.", "r²SCAN relaxation, 2 runs (10 atoms, spin-polarised): 20 s (240 k-points, 6 steps) and 33 s (576 k-points, 5 steps) on 16 vCPUs (AMD EPYC).", "r²SCAN single point with band energies (5 atoms, 1,152 k-points, bands at 284 k-points, spin-polarised): 18 s on 16 vCPUs (AMD EPYC).", "Together these used 61 vCPU-minutes."]}}